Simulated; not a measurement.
{"formula": "Zn3B7O13F", "space_group": "R3c", "property": "band gap", "method": {"name": "HSE06, without phonons or spin–orbit coupling, but for the values that name the coupling", "program": "dft"}, "values": {"band_gap_eV": 6.37, "gap_type": "direct", "valence_top_at": "Γ", "conduction_bottom_at": "Γ", "least_direct_gap_eV": 6.37, "band_gap_with_spin_orbit_eV": 6.37}, "structure": {"cell": {"a": 8.462, "c": 21.126}, "sites": [["Zn", "18b", 0.0554, 0.5275, 0], ["B", "6a", 0, 0, 0.111], ["B", "18b", 0.0055, 0.5025, 0.2575], ["B", "18b", 0.1026, 0.2053, 0.9791], ["O", "6a", 0, 0, 0.4965], ["O", "18b", 0.0232, 0.2223, 0.9203], ["O", "18b", 0.0246, 0.4364, 0.6956], ["O", "18b", 0.0661, 0.3733, 0.1376], ["O", "18b", 0.1625, 0.0024, 0.6129], ["F", "6a", 0, 0, 0.3033]], "relaxed_in": "r²SCAN", "starting_structure": "a guess, made by putting other elements into another crystal's structure, and relaxing or resizing it with learned potentials"}, "ground_state": {"method": "r²SCAN", "program": "dft", "energy_above_hull_meV_per_atom": 0, "band_gap_eV": 5.04, "magnetic_order": "none"}, "notes_on_the_results": {"notes": ["Spin–orbit coupling doesn't change the gap in r²SCAN on this structure, and so is taken not to change HSE06's."], "on_the_method": {"known_error": "In our tests on 19 crystals other than halides to which it gave over 6 eV, HSE06 missed the measured gap, mostly an edge of absorption, by 0.65 eV on average, and was usually too narrow."}}, "run_times": {"this_property": ["HSE06 single point with band energies (48 atoms, 16 k-points, bands at 2 k-points): 66 s on 16 vCPUs (AMD EPYC).", "r²SCAN+SOC single point with band energies (48 atoms, 3×3×3 k-mesh, with a search for the band edges over many further k-points): 1.8 min on 16 vCPUs (AMD EPYC).", "Together these used 47 vCPU-minutes.", "Of these, the runs added for a study of the band edges with spin–orbit coupling (methods run: r²SCAN+SOC) used 29 vCPU-minutes.", "A calculation may also rest on runs that weren't added for it."]}}